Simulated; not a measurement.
{"formula": "MoRuZn", "space_group": "I4mm", "property": "relaxed structure and formation energy", "method": {"name": "r²SCAN", "program": "dft", "known_error": "On alloys and other crystals with few anions or none in our tests, it missed measured formation enthalpies by 0.05 eV per atom and volumes by 1.5% on average. Its competing phases and elements may have used any of our builds. Put on one zero, their energies agreed within 0.13 meV per atom in nine of ten, but about one magnetic run in fifty ended in another state."}, "notes": ["A learned potential took the relaxation's first steps, and DFT finished it. No distortion of lower symmetry was looked for, except any that an order of spins or orbitals brings, so the crystal may be unstable against one.", "The hull is built from a list of measured and predicted phases of these elements, in the same method. Most of those were relaxed by a learned potential and then loosely by DFT, which in a few left the potential's cell as it was.", "In our tests the cohesive energies of 22 transition metals missed by 0.4 eV per atom on average, and a compound carries its elements' errors in proportion.", "The states at the Fermi level are averaged over about 0.1 eV.", "The formation energy is relative to bcc Mo, hcp Ru and hcp Zn.", "Our list of phases has no other structure of this formula, so none was compared."], "structure": {"cell": {"a": 3.049, "c": 9.197}, "sites": [["Mo", "2a", 0, 0, 0], ["Ru", "2a", 0, 0, 0.3467], ["Zn", "2a", 0, 0, 0.6795]], "relaxed_in": "r²SCAN", "before_relaxation": {"source": "a calculated one from the Alexandria database", "space_group": "I4mm", "cell": {"a": 3.065, "c": 9.363}, "sites": [["Mo", "2a", 0, 0, 0], ["Ru", "2a", 0, 0, 0.347], ["Zn", "2a", 0, 0, 0.6795]]}}, "values": {"formation_energy_eV_per_atom": -0.025, "energy_above_hull_meV_per_atom": 81, "cohesive_energy_eV_per_atom": 4.49, "band_gap_eV": 0.0, "states_at_fermi_level_per_eV_per_atom": 0.47, "unenhanced_sommerfeld_coefficient_mJ_per_K2_per_mol_of_atoms": 1.1, "density_g_per_cm3": 10.19, "volume_Å3_per_atom": 14.25, "magnetic_order": "none", "dimensions_of_bonding": 3, "is_polar": true, "nearest_neighbours_Å": {"Mo–Ru": 2.58, "Ru–Zn": 2.65}, "neighbours": {"Mo": "5 Ru (4 at 2.58 and 1 at 3.19 Å), 5 Zn (4 at 2.72 and 1 at 2.95 Å) and 4 Mo at 3.05 Å", "Ru": "5 Mo (4 at 2.58 and 1 at 3.19 Å), 5 Zn (4 at 2.65 and 1 at 3.06 Å) and 4 Ru at 3.05 Å", "Zn": "5 Ru (4 at 2.65 and 1 at 3.06 Å), 5 Mo (4 at 2.72 and 1 at 2.95 Å) and 4 Zn at 3.05 Å"}, "lowest_mixture_of_other_formulas": [{"formula": "MoRu2Zn", "space_group": "Fm-3m", "share_of_atoms": 0.533, "formation_energy_eV_per_atom": -0.112, "structure_is_by_analogy": true}, {"formula": "RuZn3", "space_group": "I4/mmm", "share_of_atoms": 0.267, "formation_energy_eV_per_atom": -0.175, "structure_is_from": "the Materials Project"}, {"formula": "Mo", "share_of_atoms": 0.2}], "energy_above_that_mixture_meV_per_atom": 81}, "notes_on_the_results": {"notes": ["No lower state came from starting with parallel or opposed spins."]}, "run_times": {"relaxation_and_ground_state": ["The learned potential PET-MAD, first guess at the structure, which DFT may not use (3 atoms): 12 s on 4 vCPUs (AMD EPYC).", "r²SCAN single point, 9 runs: from 7 s (3 atoms, 784 k-points, light settings) to 43 s (6 atoms, 400 k-points, spin-polarised, light settings) on 4 vCPUs (Intel Xeon), summing to 2.5 min.", "r²SCAN relaxation, 2 runs (3 atoms): 14 s (972 k-points, 7 steps) and 15 s (864 k-points, 5 steps) on 4 vCPUs (Intel Xeon).", "r²SCAN relaxation (3 atoms, 5,400 k-points, 7 steps): 17 s on 16 vCPUs (Intel Xeon).", "r²SCAN single point with band energies (3 atoms, 972 k-points, bands at 391 k-points): 25 s on 4 vCPUs (Intel Xeon).", "Together these used 19 vCPU-minutes."]}}